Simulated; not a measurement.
{"formula": "BaIn2(P2O7)2", "space_group": "C2/c", "property": "vacancy", "of": {"defect": "P vacancy", "site": ["P", "8f", 0.2245, 0.0449, 0.3002], "charge": 0}, "method": {"name": "r²SCAN supercell, relaxed in a fixed cell", "program": "dft", "known_error": "In 25 pure metals the vacancy's energy was 0.3 eV from the measured one on average and up to 1.1 eV off, and five vacancies other than O's in compounds with a gap were 0.2 to 1.1 eV too low; no alloy or metallic compound was checked, and of magnetic compounds only two oxides, whose O vacancies were 0.3 and 0.9 eV too high."}, "notes": ["It is in a supercell of 84 atoms that repeats every 10.7 Å.", "In the compound the chemical potential of P is at most its element's, and wherever it is lower, the vacancy costs less by as much.", "Only the neutral defect was calculated, though in a crystal with a gap a charged one may cost less.", "An element's sites are numbered in the order in which the structure lists them.", "The remaining notes are on the crystal's structure and ground state.", "The gap in r²SCAN is typically 20 to 30% too narrow, by our tests."], "structure": {"cell": {"a": 10.946, "b": 10.685, "c": 9.914, "beta": 103.54}, "sites": [["Ba", "4c", 0.25, 0.25, 0], ["In", "4a", 0, 0, 0], ["In", "4e", 0, 0.4462, 0.25], ["P", "8f", 0.0559, 0.309, 0.5605], ["P", "8f", 0.2245, 0.0449, 0.3002], ["O", "8f", 0.0158, 0.1785, 0.5941], ["O", "8f", 0.0373, 0.402, 0.9017], ["O", "8f", 0.0683, 0.3198, 0.4129], ["O", "8f", 0.1347, 0.0863, 0.1666], ["O", "8f", 0.1637, 0.0143, 0.418], ["O", "8f", 0.187, 0.4386, 0.2143], ["O", "8f", 0.1905, 0.3301, 0.6639]], "relaxed_in": "r²SCAN", "starting_structure": "a calculated one from the Materials Project"}, "values": {"formation_energy_with_its_atom_put_in_its_element_eV": 11.24, "the_same_with_no_atom_moved_eV": 16.45, "element_as": "black P (space group Cmce; measured enthalpies usually start from red P or else from white P, which lies higher)", "change_of_net_moment_muB": 1.0}, "ground_state": {"method": "r²SCAN", "program": "dft", "energy_above_hull_meV_per_atom": 0, "magnetic_order": "none"}, "notes_on_the_results": {"notes": ["Of the sites that DFT relaxed, the cheapest is P2.", "Relaxing moves the nearest atoms: 4 O by between 0.62 Å inwards and 0.15 Å outwards. That counts only the distance from the site, and the whole move is up to 1.62 Å. The distances that shorten by 0.4 Å or more, to under 3.6 Å, are 1 Ba–O from 3.35 to 2.57 Å, 1 O–O from 2.46 to 1.33 Å, 1 O–O from 2.57 to 1.35 Å, 1 In–O from 3.96 to 2.96 Å, 1 In–O from 4.48 to 3.22 Å, 1 In–O from 4.03 to 3.44 Å and 4 more, which may include new bonds.", "The crystal's gap in r²SCAN is 5.02 eV, and the vacancy leaves 5.0 electrons in it, about 0.5 eV above the valence band (from 0.3 to 0.7 eV in this cell), and 1.0 empty states in it, about 2.5 eV above the valence band. Further filled levels lie up to about 0.1 eV above the valence band.", "A learned potential (PET-OMat) gave DFT its first guesses. It also pushed the atoms around this vacancy to look for other minima, and the lowest that it reached in that way led DFT to the form that counts. Such a search can miss a still lower one. 20 further starting structures for DFT had a new bond or two between the vacancy's anions, or one anion moved into the empty site. Those gave no clearly lower form. Also relaxed: P1 from a pushed guess, 0.24 eV higher (its largest move is O's 1.67 Å, its shortest new contact is O–O at 1.32 Å and its highest filled level lies about 0.6 eV above the valence band); P2 from a starting structure with bonded anions, 0.29 eV higher (its largest move is O's 1.12 Å, its shortest new contact is O–O at 1.29 Å and its highest filled level lies about 0.9 eV above the valence band); P2 from a starting structure with an anion in the empty site, 0.36 eV higher (its largest move is O's 1.78 Å, its shortest new contact is O–O at 1.33 Å and its highest filled level lies about 0.9 eV above the valence band); P1 from a starting structure with an anion in the empty site, 0.59 eV higher; P1 from a starting structure with an anion in the empty site, 0.75 eV higher; P2 from the undistorted crystal, 0.87 eV higher; P2 from a starting structure with bonded anions, 0.92 eV higher; P1 from the undistorted crystal, 0.96 eV higher; P2 from a starting structure with bonded anions, 1.03 eV higher; P2 from a starting structure with bonded anions, 1.16 eV higher; P1 from a starting structure with bonded anions, 1.77 eV higher; P1 from a starting structure with bonded anions, 1.90 eV higher; and 4 more."]}, "run_times": {"this_property": ["The learned potential PET-OMat, relaxations of a supercell with a vacancy (83 atoms, 2 defect positions): 7.0 min on 16 vCPUs (AMD EPYC).", "r²SCAN relaxation in a fixed cell, 49 runs (6 k-points): from 19 s (83 atoms, 8 steps) to 4.8 min (83 atoms, spin-polarised, 16 steps) on 16 vCPUs, summing to 78 min.", "r²SCAN single point, 50 runs: from 19 s (42 atoms, 36 k-points) to 2.0 min (83 atoms, 6 k-points, spin-polarised) on 16 vCPUs, summing to 42 min.", "r²SCAN single point (42 atoms, 12 k-points): 22 s on 4 vCPUs (Intel Xeon).", "Together these used 34 vCPU-hours.", "Its runs, timed or not, include those on the perfect crystal, but not any shared ones behind its element's energy."]}}